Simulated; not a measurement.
{"formula": "ZnS", "space_group": "P6_3mc", "property": "self-trapping of a carrier as a small polaron", "of": {"carrier": "electron"}, "method": {"name": "r²SCAN supercell at one k-point, searched from several distortions in PBEsol, with the carrier's self-interaction avoided by taking its energy from an orbital of the distorted, neutral cell and its forces from a run with a twentieth of it", "program": "VASP 6.6.1, with our DFT code for the permittivities", "known_error": "In 34 cases in oxides and halides, of which only three were free holes, it agreed with measurement on whether a carrier traps itself."}, "notes": ["A starting distortion around a single atom was calculated for Zn, and for no other element.", "Only a few of the crystal's bonds and sites were distorted, so a trap elsewhere isn't ruled out.", "The remaining notes are on the crystal's structure and ground state.", "The gap in r²SCAN is typically 20 to 30% too narrow, by our tests."], "caution": "Some of these results are doubtful; see the notes after them.", "structure": {"cell": {"a": 3.81, "c": 18.689}, "sites": [["Zn", "2a", 0, 0, 0], ["Zn", "2b", "1/3", "2/3", 0.1668], ["Zn", "2b", "1/3", "2/3", 0.8332], ["S", "2a", 0, 0, 0.1251], ["S", "2b", "1/3", "2/3", 0.2916], ["S", "2b", "1/3", "2/3", 0.9581]], "relaxed_in": "r²SCAN", "starting_structure": "a calculated one from the Materials Project"}, "values": {"trapping_energy_eV": 0.0}, "ground_state": {"method": "r²SCAN", "program": "our DFT code", "energy_above_hull_meV_per_atom": 0, "magnetic_order": "none"}, "notes_on_the_results": {"notes": ["The supercell has 84 atoms, and its images lie 10.1 Å apart. In that cell, at one mean-value k-point, away from Γ, VASP relaxed four starting distortions with PBEsol, in which none bound the electron, and then the likeliest of them with r²SCAN. In r²SCAN, at that k-point, the undistorted cell's lowest empty orbital is 56% on S and 44% on Zn, counting only what lies within spheres about the atoms, which would miss much of it if it is s-like.", "No self-trapped electron was found. From the likeliest starting structure it spread too far to count as localised in both functionals, even when the forces that it exerts on the atoms were artificially increased. So the trapping energy is given as 0. A large polaron, wider than the cell, isn't ruled out.", "Another form of this crystal is 1 meV per atom lower, so this one may be unstable to a distortion that this supercell can't hold."]}, "run_times": {"this_property": ["Our DFT code, r²SCAN single point (12 atoms, 72 k-points): 22 s on 4 vCPUs (Intel Xeon).", "Our DFT code, r²SCAN DFPT Γ-point phonons, permittivity and Born charges with their ground state (12 atoms, 98 k-points, further k-points of its own for the field's response): 44 s on 16 vCPUs (AMD EPYC).", "pydefect, finite-size charge corrections, 3 runs: 3 to 4 s each on 4 vCPUs, summing to 10 s."]}}